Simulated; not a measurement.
{"material": "amorphous Si₇₀P₃₀ oxide", "nominal_atomic_percent": {"O": 68.25, "P": 9.52, "Si": 22.22}, "how_its_cells_were_made": "The learned potential PET-MAD-S 1.6 cooled 6 melts of about 104 atoms (starting temperature 3900 to 4500 K) at 85 to 99 K/ps, with its pressure corrected to DFT's, to 45% of their starting temperature, and then to 300 K in a few ps. VASP, in r²SCAN+rVV10 without spin, then relaxed each glass's atoms and volume at 0 K. Springs kept the hot anions from pairing. So fast a quench leaves more disorder than a real glass has, and the composition may really crystallise or unmix.", "cell": "Number 2 of 6. One cell's values scatter about the glass's.", "atoms_in_the_cell": {"O": 71, "P": 10, "Si": 23}, "structure": {"method": "A learned potential's quench, last relaxed in r²SCAN+rVV10 by our DFT code.", "cubic_cell_side_angstrom": 11.254, "positions_angstrom": {"O": [[7.3, 10.07, 5.95], [9.27, 9.8, 4.17], [5.58, 7.17, 3.09], [6.75, 10.04, 3.42], [0.63, 10.08, 4.37], [8.21, 10.61, 9.52], [1.17, 5.35, 0.58], [11.06, 3.81, 2.18], [1.22, 7.84, 6.74], [10.83, 8.88, 2.13], [2.28, 9.85, 6.18], [4.54, 7.62, 7.81], [10.41, 0.12, 2.46], [0.53, 1.64, 6.69], [2.5, 3.84, 9.41], [1.2, 2.79, 0.19], [7.12, 5.48, 3.96], [3.08, 0.91, 6.54], [1.87, 1.26, 9.39], [6.87, 1.41, 10.12], [11.04, 7.87, 4.79], [0.63, 5.6, 5.59], [8.91, 7.36, 9.15], [6.96, 3.34, 4.86], [7.88, 7.06, 2.15], [1.64, 5.67, 7.85], [8.43, 4.84, 6.22], [0.05, 2.97, 9.0], [4.73, 10.3, 6.52], [7.18, 3.26, 7.9], [5.3, 10.93, 1.59], [9.94, 0.77, 8.49], [6.69, 1.42, 3.02], [10.53, 6.44, 7.43], [9.25, 2.14, 1.37], [9.59, 5.65, 4.15], [4.42, 1.68, 9.3], [7.99, 11.08, 1.36], [0.98, 10.33, 0.54], [8.44, 4.47, 1.74], [1.98, 8.42, 1.89], [5.71, 10.4, 9.82], [3.2, 10.58, 8.45], [10.59, 9.73, 9.31], [9.91, 6.34, 0.81], [9.17, 3.24, 3.88], [10.94, 5.87, 9.76], [5.34, 5.66, 1.03], [2.39, 7.97, 4.4], [4.87, 2.02, 0.57], [4.21, 5.11, 7.78], [9.05, 4.83, 8.61], [2.43, 3.63, 2.36], [3.38, 11.25, 11.1], [4.61, 8.14, 0.96], [6.32, 5.96, 8.86], [2.03, 2.15, 4.5], [9.95, 0.35, 10.96], [2.48, 3.42, 6.77], [5.81, 3.88, 10.37], [4.4, 6.19, 10.05], [6.69, 0.41, 7.85], [4.53, 2.74, 3.87], [3.16, 1.09, 2.33], [7.44, 5.91, 11.04], [3.42, 6.37, 2.45], [9.57, 2.92, 7.08], [0.53, 7.88, 0.01], [0.85, 6.26, 3.09], [7.52, 7.86, 4.52], [5.86, 1.06, 5.45]], "P": [[4.71, 6.89, 1.69], [8.4, 3.91, 7.46], [3.28, 10.67, 6.91], [7.05, 6.88, 3.43], [4.86, 6.4, 8.54], [6.79, 0.02, 9.37], [9.74, 6.24, 8.81], [0.78, 9.0, 1.08], [0.73, 6.41, 6.89], [9.78, 10.89, 9.58]], "Si": [[3.3, 0.52, 9.6], [10.7, 2.04, 7.83], [5.91, 5.51, 10.55], [1.22, 8.76, 5.25], [7.75, 9.49, 4.52], [6.68, 11.22, 2.32], [4.13, 0.66, 1.1], [9.43, 0.56, 1.24], [6.17, 11.11, 6.43], [3.07, 2.42, 3.25], [10.63, 10.02, 3.33], [8.26, 4.41, 4.62], [1.19, 3.91, 1.37], [8.39, 5.91, 1.05], [0.03, 6.35, 0.02], [2.16, 7.24, 2.99], [1.98, 2.05, 6.09], [5.5, 2.33, 10.37], [11.01, 6.32, 4.31], [2.77, 4.46, 7.96], [1.4, 2.72, 9.86], [9.51, 3.4, 2.31], [6.03, 2.2, 4.29]]}}, "density": {"method": "The volume that VASP's r²SCAN+rVV10 gave after the learned potential's quench.", "known_error": "It was 4% from the measured density (root mean square) in 45 oxide glasses and dense films.", "g_per_cm3": 2.44}, "thermal_conductivity": {"method": "Calculated by the harmonic theory of Allen and Feldman, in r²SCAN+rVV10 without spin, by our plane-wave PAW DFT code. That relaxed the cell's atoms again at its volume, to 0.003 eV/Å, and found its force constants by perturbation theory, at 500 eV and Γ. They were interpolated to 4×4×4 wavevectors, with the long-ranged forces of the Born charges. A mode's diffusivity sums its couplings to the others by the heat flux, and we gave that sum's delta function a Gaussian's standard deviation of 1.5 meV, which is four spacings of the lower half of the modes. The modes have Bose–Einstein statistics, and the structure is frozen at every temperature. Anharmonicity, the long free paths of sound waves, any electrons' heat and a film's interfaces are left out.", "known_error": "It usually reads low, and it failed its check on films. For about 55 bulk oxide glasses at room temperature, it gave a median 0.8 of the measured value, and 0.65 to 1.1 for eight in ten. About a quarter of those were measured as diffusivities, which we multiplied by our own heat capacities. For 19 oxide and nitride films the median was 0.8 too, but that range was 0.5 to 1.6, and it predicted the changes between one laboratory's films no better than assuming none. In–Zn and In–Ga–Zn oxides read 0.45 to 0.75, and no oxide of Hf or Zr could be checked. Other temperatures are nearly unchecked, and the cold values can be much lower still, as Si₃N₄'s was at 100 K.", "at_300_k_w_per_m_k": 0.784, "along_x_y_and_z_at_300_k_w_per_m_k": [0.813, 0.669, 0.87], "by_temperature_w_per_m_k": {"100 K": 0.377, "150 K": 0.531, "200 K": 0.642, "250 K": 0.723, "300 K": 0.784, "400 K": 0.868, "500 K": 0.922, "600 K": 0.957}}, "dielectric_response": {"method": "Perturbation theory in r²SCAN+rVV10 by our DFT code, on a shifted 2×2×2 mesh, with the ions' part from the harmonic modes at Γ. One soft mode can dominate that part in a cell.", "known_error": "These weren't themselves checked against measurements. In 356 oxide cells both constants were a median 2% above those of a method in VASP, whose static constant erred by about 25% against measured oxides. That one was 1.6 to 1.8 times too high for five of nine films with much La or Zr, and only 0.4 to 0.6 of the four highest measured constants, those of Nb₂O₅, SrTa₂O₆, LaLuO₃ and a bismuth borate.", "electronic_dielectric_constant": 2.27, "static_dielectric_constant": 4.33, "mean_born_charges_e": {"O": -1.57, "P": 3.48, "Si": 3.32}}, "run_times": ["r²SCAN+rVV10 relaxation, perturbation theory with a field and Allen–Feldman sums in our DFT code (104 atoms): 430 s on 16 vCPUs (AMD EPYC)."]}